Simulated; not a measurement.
{"formula": "CaCd2O3", "space_group": "P-3m1", "property": "orbital make-up of the electronic states", "method": {"name": "r²SCAN, with Löwdin's projections of the states", "program": "our DFT code", "known_error": "In our tests on 61 crystals, our DFT code and VASP agreed within 0.05 eV on a centre and 1 point on a share nine times in ten, but another choice of orbitals often changes a share by 10 to 60% of itself, and typically moves a centre by 0.1 eV, or by 0.3 for an early metal's d and 0.7 for a metal's p."}, "notes": ["Our DFT code projects the states on free atoms' orbitals, made orthogonal by Löwdin's method, and our own script averages over energy, so counts and shares are approximate.", "A shell's centre is the mean energy of the middle 80% of its filled states, over all its element's atoms, and its marks are the means around their 10% and 90% points. Its count includes its share of the bonds, so a formally empty shell has one too.", "What a shell has below the lowest energy that is counted, as in the 2s bands of N, O and F, is left out, so its count can be short.", "In our tests against measurement (in arXiv:1505.05245 and arXiv:2007.11150), r²SCAN put the d states of Zn and Cd 1.6 to 3.2 eV too high.", "Energies are from the valence-band top, and states are counted down to −12 eV, or −17 for Cd 4d. A shell may have gaps between its marks, so its centre is a mean and needn't be a level. Weight in a distant band can pull a mark far out, and the centre too.", "The shares of the highest filled and the lowest empty state are means over any states that are degenerate with them. Those within 0.3 eV can differ, since a flatter band nearby can outweigh that state.", "The empty d shell of Ca is projected on for the shares, and not for the counts.", "The d shell of Ca is wide enough to take in part of the neighbours' states, so its weight in the filled states can be too high.", "The remaining notes are on the crystal's structure and ground state.", "The gap of an oxide of Zn, Cd, In or tetravalent Sn in r²SCAN is often half the real one."], "caution": "Some of these results are doubtful; see the notes after them.", "structure": {"cell": {"a": 3.365, "c": 8.087}, "sites": [["Ca", "1a", 0, 0, 0], ["Cd", "2d", "1/3", "2/3", 0.334], ["O", "1b", 0, 0, 0.5], ["O", "2d", "1/3", "2/3", 0.8348]], "relaxed_in": "r²SCAN", "starting_structure": "a calculated one from the Open Quantum Materials Database"}, "values": {"filled_shells": {"Cd 4d": {"electrons_per_atom": 10.0, "centre_eV": -6.57, "lower_mark_eV": -7.0, "upper_mark_eV": -5.4}, "O 2p": {"electrons_per_atom": 5.3, "centre_eV": -1.76, "lower_mark_eV": -4.3, "upper_mark_eV": -0.4}}, "shares_within_0.3_eV_of_the_valence_band_top_percent": {"O 2p": 86, "Cd 4d": 10, "Ca 3d": 1, "the rest": 2}, "shares_within_0.3_eV_of_the_conduction_band_bottom_percent": {"O 2p": 17, "the rest": 82}, "shares_of_the_highest_filled_state_percent": {"O 2p": 88, "Cd 4d": 10, "the rest": 1}, "shares_of_the_lowest_empty_state_percent": {"O 2p": 12, "Ca 3d": 1, "the rest": 88}}, "ground_state": {"method": "r²SCAN", "program": "our DFT code", "energy_above_hull_meV_per_atom": 5, "magnetic_order": "none"}, "notes_on_the_results": {"notes": ["The rest of the states lies in shells that aren't named, such as most elements' outer s, or in no orbital, as between the atoms. At the conduction-band bottom it is so large that the named shells are a poor description. Most metals' empty p shells aren't projected on, so their neighbours' counts and shares take in part of that weight.", "The remaining notes are on the crystal's structure and ground state.", "The crystal lies 5 meV per atom above another structure of this formula, one from Alexandria in space group Immm."]}, "run_times": {"this_property": ["Our DFT code, r²SCAN single point with density of states, 2 runs (6 atoms, 243 k-points, 2,527-point k-mesh for the density of states): 22 s each on 4 vCPUs (Intel Xeon).", "Of these, the runs added for the analysis of the shells (methods run: r²SCAN) used 88 vCPU-seconds.", "Of these, the runs added for the analysis of the band edges (methods run: r²SCAN) used 88 vCPU-seconds.", "A calculation may also rest on runs that weren't added for it."]}}